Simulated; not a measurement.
{"formula": "InOF", "space_group": "Pmmn", "property": "electric field gradients and quadrupole couplings", "method": {"name": "r²SCAN+rVV10", "program": "dft", "known_error": "In our tests on 74 crystals, 83 quadrupole couplings of various elements lay typically 10% from the measured ones, and within 25% four times in five, though small ones can be far off."}, "notes": ["The gradients are for atoms at rest. Vzz is the tensor's principal value of largest size. A coupling is the size of eQVzz/h, for the isotope's tabulated quadrupole moment Q (Stone, IAEA, INDC(NDS)-0833, 2021).", "Spin–orbit coupling is left out, which can move the gradients at and beside In. In our tests it moved some heavy elements' by next to nothing, and Bi's in Bi₂Se₃ by over half.", "The remaining notes are on the crystal's structure and ground state.", "The gap of an oxide of Zn, Cd, In or tetravalent Sn in r²SCAN+rVV10 is often half the real one."], "caution": "Some of these results are doubtful; see the notes after them.", "values": {"sites": {"In": {"Vzz_1e21_V_per_m2": 10.3, "asymmetry": 0.89, "Vzz_axis": "along c", "isotope": "115In", "quadrupole_coupling_size_MHz": 193, "highest_NQR_line_MHz": 29.9}, "O": {"Vzz_1e21_V_per_m2": 3.52, "asymmetry": 0.23, "isotope": "17O", "quadrupole_coupling_size_MHz": 2.18, "highest_NQR_line_MHz": 0.647}, "F": {"Vzz_1e21_V_per_m2": 7.08, "asymmetry": 0.8}}}, "structure": {"origin_choice": 2, "cell": {"a": 3.394, "b": 4.038, "c": 5.577}, "sites": [["In", "2a", 0.25, 0.25, 0.1849], ["O", "2b", 0.25, 0.75, 0.0751], ["F", "2b", 0.25, 0.75, 0.5799]], "relaxed_in": "r²SCAN+rVV10", "starting_structure": "a guess, made by putting other elements into a known structure and scaling its cell"}, "ground_state": {"method": "r²SCAN+rVV10", "program": "dft", "energy_above_hull_meV_per_atom": 70, "magnetic_order": "none"}, "notes_on_the_results": {"notes": ["By Löwdin's projections, In's p orbital along the axis of Vzz holds 0.33 electrons, and the two across it 0.37 each on average. These counts move charge from anions to cations, so they compare only between sites with like neighbours, and to about 0.03 electron. In our tests an imbalance of under 0.2 electron followed the gradient poorly.", "Where the asymmetry is near 1, Vzz's sign and axis say little.", "The remaining notes are on the crystal's structure and ground state.", "The crystal's relaxation moved far from the starting structure.", "The crystal lies 70 meV per atom above another structure of this formula, one from the Materials Project in space group Fddd."]}, "run_times": {"this_property": ["r²SCAN+rVV10 single point with electric field gradients (6 atoms, 480 k-points): 13 s on 4 vCPUs (Intel Xeon).", "r²SCAN+rVV10 single point (6 atoms, 480 k-points): 14 s on 4 vCPUs (Intel Xeon).", "Together these used 1.8 vCPU-minutes."]}}